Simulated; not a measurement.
{"formula": "Y2NiRh2", "space_group": "Immm", "property": "optical response and colour of a metal", "method": {"name": "r²SCAN", "program": "dft", "known_error": "In our tests on 21 metals, its reflectance near 633 nm missed the measured one by 4 percentage points in the median, but by 19 to 28 in copper, TiN and AuAl₂, and in an earlier test by 38 in VN."}, "notes": ["The spectrum is that of independent particles, without local fields or spin–orbit coupling. The free electrons' damping isn't calculated, but taken as 0.1 eV. The transitions between bands are smeared by 0.1 eV, and their lifetimes, which would smooth peaks and dips, are left out.", "A reflectance is a flat surface's at normal incidence, and the colour is that of its mirror reflection in daylight. They and ε are means over polarisations. The film is free-standing and has that mean ε, and the sunlight is AM1.5G. The sphere is far smaller than the wavelength, and a value for a range is a mean over photon energy.", "The lowest plasmon is taken as the first energy at which ε₁ rises through zero with an ε₂ under 2, or under 5 if that zero is sharp. The strongest peak of energy loss can lie far higher. Over 8 eV ε₁ often grazes zero, so the plasmon can be many eV wide, and another zero could have counted. Its energy hasn't been tested against measurement."], "structure": {"cell": {"a": 4.174, "b": 5.549, "c": 8.157}, "sites": [["Y", "4i", 0, 0, 0.2992], ["Ni", "2b", 0, 0.5, 0.5], ["Rh", "4g", 0, 0.2517, 0]], "relaxed_in": "r²SCAN", "starting_structure": "a calculated one from the Alexandria database"}, "values": {"unscreened_plasma_energy_of_free_electrons_eV": 3.34, "least_unscreened_plasma_energy_over_polarisations_eV": 2.95, "polarisation_of_plasmon_and_onset": "along a", "lowest_plasmon_eV": 9.64, "interband_onset_eV": null, "reflectance_percent": {"450 nm": 54, "550 nm": 57, "633 nm": 55, "650 nm": 55}, "permittivity_at_633_nm": {"ε1": 1.3, "ε2": 24}, "interband_ε2": {"0.5 eV": 56, "0.75 eV": 40, "1 eV": 30, "1.25 eV": 28, "1.5 eV": 30, "2 eV": 24, "3 eV": 14, "5 eV": 6.9}, "colour_CIELAB": {"L*": 80, "a*": -2, "b*": 2, "C*": 3}, "sunlight_absorbed_by_an_opaque_piece_percent": 42, "daylight_through_a_10_nm_film_percent": 21, "width_of_hyperbolic_range_eV": 0.0, "absorption_of_a_small_sphere_in_water_um2_per_um3": {"400 to 700 nm": 14, "700 to 1350 nm": 4.6}, "mean_interband_ε2_from_800_to_2500_nm": 35}, "ground_state": {"method": "r²SCAN", "program": "dft", "energy_above_hull_meV_per_atom": 67, "magnetic_order": "none"}, "notes_on_the_results": {"notes": ["The free electrons' plasma energy is 3.34 eV (4.0 along a, 3.0 along b and 3.0 along c). The plasmon is given for light polarised along a, where the crystal conducts best. That polarisation's ε₁ first rises through zero at 1.18 eV, but with an ε₂ of 26 that is too damped to count as a plasmon. The lowest zero that is sharp, or has little loss, is the plasmon at 9.64 eV.", "For light polarised along a, the ε₂ of the transitions between bands is already over 1 at 0.3 eV, the lowest energy that is looked at, so no onset is given. A clear window, in which it stays under 1 just above the plasmon, is looked for only where the plasmon lies under 5 eV.", "At 633 nm, by axis, ε is −3.3 + 24i along a, 2.7 + 31i along b and 4.4 + 16i along c. Depending on the polarisation, it reflects 59% along a, 59% along b and 47% along c, a contrast of 13 points by the unrounded values.", "The absorption of a small sphere of it in water has no strong, clear peak between 0.5 and 5 eV, but rises to 80 μm² per μm³ by 5 eV. The sphere's plasmon needs ε₁ near −3.5 and a small ε₂.", "From 1.48 eV to 3.68 eV, ε₁ is negative for one polarisation and positive for another, and that is the widest of several such stretches. But to count as hyperbolic it has to be larger in size than ε₂ in both, and no such range is 0.05 eV wide. Within that stretch it comes nearest at 2.28 eV, where ε is −9.2 + 17i along a, −6.3 + 26i along b and 8.7 + 16i along c."]}, "run_times": {"this_property": ["r²SCAN single point with independent-particle optics (5 atoms, 768 k-points, 384-point k-mesh for the optics, 92 bands, k·p interpolation between the k-points): 80 s on 4 vCPUs (Intel Xeon)."]}}